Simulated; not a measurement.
{"formula": "TiTaNbRh", "space_group": "P4mm", "property": "Bader charges", "method": {"name": "r²SCAN, with Bader's analysis of the density", "program": "our DFT code", "known_error": "In our tests on over 100 crystals, our DFT code's and VASP's mean charges of an element differed by 0.01 e in the median, and by about 0.3 e at most, in perchlorates, where our DFT code's match a calculation with all the electrons."}, "notes": ["A Bader charge is not an oxidation state: in a salt it's usually smaller, and in an alloy it also counts how the atoms share the space.", "Our own script averages the atoms' charges, and gives any maximum of the density on a bond between two like atoms of a non-metal or metalloid to those atoms.", "Electrons between the atoms, as in an electride, count as an atom's unless the density has a maximum there.", "The values leave out spin–orbit coupling."], "values": {"mean_charges_e": {"Ti": 1.09, "Ta": 0.52, "Nb": -0.19, "Rh": -1.43}, "mean_basin_volumes_Å3": {"Ti": 11.0, "Ta": 16.3, "Nb": 18.1, "Rh": 20.4}}, "structure": {"cell": {"a": 3.192, "c": 6.457}, "sites": [["Ti", "1a", 0, 0, 0], ["Ta", "1a", 0, 0, 0.4891], ["Nb", "1b", 0.5, 0.5, 0.75], ["Rh", "1b", 0.5, 0.5, 0.2454]], "relaxed_in": "r²SCAN", "starting_structure": "a calculated one from the Alexandria database"}, "ground_state": {"method": "r²SCAN", "program": "our DFT code", "energy_above_hull_meV_per_atom": 67, "magnetic_order": "none"}, "run_times": {"this_property": ["Our DFT code, r²SCAN single point with Bader charges (4 atoms, 3,150 k-points): 25 s on 4 vCPUs (AMD EPYC)."]}}